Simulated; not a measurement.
{"formula": "LaCo4Ge2", "space_group": "P4_2/mnm", "property": "Bader charges", "method": {"name": "r²SCAN, with Bader's analysis of the density", "program": "our DFT code", "known_error": "In our tests on over 100 crystals, our DFT code's and VASP's mean charges of an element differed by 0.01 e in the median, and by about 0.3 e at most, in perchlorates, where our DFT code's match a calculation with all the electrons."}, "notes": ["A Bader charge is not an oxidation state: in a salt it's usually smaller, and in an alloy it also counts how the atoms share the space.", "Our own script averages the atoms' charges, and gives any maximum of the density on a bond between two like atoms of a non-metal or metalloid to those atoms.", "Electrons between the atoms, as in an electride, count as an atom's unless the density has a maximum there.", "The remaining notes are on the crystal's structure and ground state.", "r²SCAN puts the magnetic metals Cr, Fe and Co too low in energy beside many of their compounds, so one that has been made can seem unstable, most of all where that element is among its competing phases.", "r²SCAN can give a metal moments that are too large, or that the real one lacks, and can choose the wrong order."], "values": {"mean_charges_e": {"La": 1.39, "Co": -0.04, "Ge": -0.61}, "mean_basin_volumes_Å3": {"La": 20.1, "Co": 13.0, "Ge": 17.6}}, "structure": {"cell": {"a": 7.655, "c": 3.669}, "sites": [["La", "2a", 0, 0, 0], ["Co", "8i", 0.1463, 0.5748, 0], ["Ge", "4f", 0.279, 0.279, 0]], "relaxed_in": "r²SCAN", "starting_structure": "a guess, made by putting other elements into a known structure and scaling its cell"}, "ground_state": {"method": "r²SCAN", "program": "our DFT code", "energy_above_hull_meV_per_atom": 180, "magnetic_order": "ferromagnetic"}, "run_times": {"this_property": ["Our DFT code, r²SCAN single point with Bader charges (14 atoms, 400 k-points, spin-polarised): 7.8 min on 16 vCPUs (Intel Xeon)."]}}